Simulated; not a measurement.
{"formula": "Zr3NbSb", "space_group": "C2/m", "property": "electric field gradients and quadrupole couplings", "method": {"name": "r²SCAN", "program": "dft", "known_error": "In our tests on 74 crystals, 83 quadrupole couplings of various elements lay typically 10% from the measured ones, and within 25% four times in five, though small ones can be far off."}, "notes": ["The gradients are for atoms at rest. Vzz is the tensor's principal value of largest size. A coupling is the size of eQVzz/h, for the isotope's tabulated quadrupole moment Q (Stone, IAEA, INDC(NDS)-0833, 2021). A site's number counts its element's sites in the structure's order.", "Spin–orbit coupling is left out, which can move the gradients at and beside Sb. In our tests it moved some heavy elements' by next to nothing, and Bi's in Bi₂Se₃ by over half."], "caution": "Some of these results are doubtful; see the notes after them.", "values": {"sites": {"Zr1": {"Vzz_1e21_V_per_m2": -3.29, "asymmetry": 0.46, "isotope": "91Zr", "quadrupole_coupling_size_MHz": 14.0, "highest_NQR_line_MHz": 4.05}, "Zr2": {"Vzz_1e21_V_per_m2": -2.16, "asymmetry": 0.29, "isotope": "91Zr", "quadrupole_coupling_size_MHz": 9.2, "highest_NQR_line_MHz": 2.71}, "Zr3": {"Vzz_1e21_V_per_m2": 6.04, "asymmetry": 0.06, "isotope": "91Zr", "quadrupole_coupling_size_MHz": 25.7, "highest_NQR_line_MHz": 7.71}, "Nb": {"Vzz_1e21_V_per_m2": 5.83, "asymmetry": 0.31, "isotope": "93Nb", "quadrupole_coupling_size_MHz": 45.1, "highest_NQR_line_MHz": 7.46}, "Sb": {"Vzz_1e21_V_per_m2": 8.44, "asymmetry": 0.05, "Vzz_axis": "along its bonds to Nb and Zr", "isotope": "121Sb", "quadrupole_coupling_size_MHz": 111, "highest_NQR_line_MHz": 33.2}}}, "structure": {"cell": {"a": 16.406, "b": 3.66, "c": 7.409, "beta": 103.11}, "sites": [["Zr", "4i", 0.0975, 0, 0.0404], ["Zr", "4i", 0.0979, 0, 0.5564], ["Zr", "4i", 0.295, 0, 0.6628], ["Nb", "4i", 0.2998, 0, 0.135], ["Sb", "4i", 0.4963, 0, 0.7479]], "relaxed_in": "r²SCAN", "starting_structure": "a calculated one from the Alexandria database"}, "ground_state": {"method": "r²SCAN", "program": "dft", "energy_above_hull_meV_per_atom": 111, "magnetic_order": "none"}, "notes_on_the_results": {"notes": ["By Löwdin's projections, Sb's p orbital along the axis of Vzz holds 1.23 electrons, and the two across it 1.26 each on average. These counts move charge from anions to cations, so they compare only between sites with like neighbours, and to about 0.03 electron. In our tests an imbalance of under 0.2 electron followed the gradient poorly.", "At Zr1, Zr2, Zr3 and Nb, a coarser mesh of k-points may change the gradient by up to a quarter, or by 0.04 × 10²¹ V/m² where it is small."]}, "run_times": {"this_property": ["r²SCAN single point with electric field gradients, 2 runs (10 atoms): 18 s (972 k-points) and 38 s (1,800 k-points) on 16 vCPUs (AMD EPYC).", "r²SCAN single point (10 atoms, 450 k-points): 17 s on 16 vCPUs (AMD EPYC).", "Together these used 19 vCPU-minutes."]}}